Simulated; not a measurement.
{"material": "amorphous Ge₃₉Se₆₁", "family": "selector and phase-change alloys", "design": {"base": "Se", "second": "Ge", "second_percent": 39, "third": null, "third_percent": 0, "fourth": null, "fourth_percent": 0}, "nominal_atomic_percent": {"Ge": 39.0, "Se": 61.0}, "method": "One cell of this glass, which learned potentials quenched from the melt and DFT then relaxed. One cell's values scatter about the glass's. The melts were cooled under a load, which was chosen to bring six trial glasses near their measured densities. So fast a quench leaves more disorder than a real glass has, and the composition may really crystallise or unmix. VASP then calculated the cells in r²SCAN+rVV10 at one k-point, without spin. A cell counts as relaxed if no force is over 0.15 eV/Å. A learned potential proposes how the ions follow a strain or a field, and directions in which it slides are pinned. That can leave one cell's modulus a fifth too high. The moduli are Voigt's averages, an upper bound. Neighbours are counted within 0.4 Å of the sum of their covalent radii but not across four-membered rings, and their means are over the atoms. The mean bond length averages each kind of bond's median. The formation energy is from the elements' crystals and molecules, whose runs had their own cutoff and k-meshes, with no correction. The electrons' responses are plain r²SCAN's. The spectrum is of independent electrons on a finer mesh, with the empty bands raised by HSE06's shift. Tauc's line is fitted where α is 100,000 to 400,000 per cm. The index is at 1550 nm, from that spectrum alone. The index leaves out the defects' absorption, below the Tauc gap or under 0.25 eV in r²SCAN. A nearly gapless cell's index can be a fifth from the others'.", "check_against_measurements": {"summary": "Against measurements on chalcogenide films and glasses, this method's mean error, and its root-mean-square error in a change, were: density 3% low and 4% (32 cases, and 1 with no value); Young's modulus 14% low and 20% (32 cases); index 7% high and 11% (18 cases); dielectric constant κ 4% high and 24% (8 cases, and 2 with no value); Tauc gap 22% low and 29% (27 cases). Over amorphous materials of all sorts, they were 1% high and 2% for 50 bond lengths, and 1% high and 13% for 53 coordination numbers. Between like materials the Tauc gap did no better than predicting no change. There were too few cases to judge dielectric constant κ. No formation energy or thermal conductivity was compared.", "properties": {"density": {"bar": "met", "least_change_taken_as_resolved": "10%"}, "Young's modulus": {"bar": "missed, with an error in a change of 20%, against a bar of 13% and 44% for predicting no change", "least_change_taken_as_resolved": "22%"}, "refractive index": {"bar": "missed, with an error in a change of 11%, against a bar of 3.5% and 22% for predicting no change", "least_change_taken_as_resolved": "13%"}, "mean bond length": {"bar": "missed, with an error in a change of 2.7% among films, against a bar of 2% and 22% for predicting no change", "least_change_taken_as_resolved": "4%"}, "mean coordination number": {"bar": "missed, with an error in a change of 13% (15% among films), against a bar of 10% and 69% for predicting no change", "least_change_taken_as_resolved": "17%"}}, "failed": {"Tauc gap, between like materials": "an error in a change of 29%, against a bar of 9% and 24% for predicting no change"}}, "atoms_in_the_cell": {"Ge": 39, "Se": 61}, "density_g_per_cm3": 4.303, "youngs_modulus_gpa": 15.781, "mean_coordination": 2.76, "mean_bond_length_angstrom": 2.406, "formation_energy_ev_per_atom": -0.178, "static_dielectric_constant": 11.381, "refractive_index": 2.729, "tauc_gap_ev": 1.356, "bulk_modulus_gpa": 13.646, "shear_modulus_gpa": 6.036, "electronic_dielectric_constant": 7.079, "hse06_gap_between_levels_at_gamma_ev": 0.734, "failures": [], "structure_from_the_learned_potential": {"cubic_cell_side_angstrom": 14.271, "positions_angstrom": {"Ge": [[5.076, 4.575, 3.0], [11.786, 2.581, 13.878], [10.343, 3.2, 6.416], [13.162, 2.985, 3.952], [7.164, 12.464, 11.971], [0.248, 4.445, 6.46], [13.438, 5.731, 13.405], [10.589, 13.559, 10.25], [10.959, 2.174, 2.854], [5.3, 9.474, 3.064], [14.248, 14.152, 1.694], [4.333, 7.381, 4.22], [2.674, 4.092, 9.095], [4.707, 9.857, 13.486], [9.072, 13.473, 4.133], [8.346, 2.428, 3.15], [3.183, 7.645, 7.992], [12.244, 6.363, 5.449], [0.958, 9.448, 5.442], [8.025, 8.847, 13.123], [3.029, 11.303, 7.418], [4.191, 13.887, 8.306], [8.085, 9.98, 4.403], [5.188, 6.285, 10.457], [0.642, 11.085, 2.369], [7.076, 1.029, 6.646], [9.463, 2.568, 9.475], [4.004, 12.826, 11.76], [10.213, 9.937, 10.371], [10.968, 9.723, 6.593], [6.454, 3.464, 11.577], [0.804, 2.872, 12.239], [5.294, 11.487, 1.082], [11.43, 7.937, 13.105], [8.746, 2.253, 11.839], [5.917, 2.253, 0.561], [13.31, 11.263, 8.464], [1.804, 3.305, 1.4], [1.636, 11.207, 13.69]], "Se": [[5.506, 5.455, 5.14], [1.942, 6.303, 9.567], [4.808, 3.741, 13.228], [7.594, 0.214, 2.554], [8.194, 13.259, 6.323], [1.34, 5.145, 12.714], [12.836, 4.241, 0.915], [5.262, 11.808, 8.053], [13.372, 6.196, 7.568], [0.868, 1.781, 3.282], [7.467, 8.287, 2.906], [9.602, 3.514, 13.665], [2.327, 7.275, 5.747], [12.04, 8.611, 4.741], [12.779, 2.359, 11.771], [1.907, 13.3, 8.094], [13.37, 7.807, 0.215], [4.636, 0.433, 10.49], [4.703, 1.02, 6.467], [2.86, 10.992, 5.134], [12.724, 12.652, 10.497], [10.351, 5.178, 4.853], [8.422, 8.471, 10.77], [9.041, 11.845, 9.583], [5.129, 10.767, 11.224], [1.666, 12.615, 11.8], [2.473, 3.743, 6.738], [5.925, 7.817, 13.468], [2.108, 9.604, 8.795], [9.896, 4.583, 8.426], [1.309, 2.369, 9.955], [7.603, 2.992, 5.411], [11.773, 8.976, 8.773], [5.187, 13.523, 13.693], [6.046, 11.017, 4.778], [9.781, 11.339, 3.392], [14.155, 5.3, 4.156], [8.691, 9.199, 6.604], [7.544, 5.458, 11.007], [8.076, 11.093, 13.854], [11.692, 10.119, 12.189], [11.712, 0.649, 1.028], [11.856, 6.062, 11.683], [1.038, 8.893, 2.992], [5.487, 7.476, 8.179], [2.691, 12.174, 1.374], [11.06, 0.454, 4.523], [3.673, 6.246, 2.144], [2.451, 9.035, 13.353], [11.668, 11.945, 6.699], [1.716, 1.508, 13.903], [13.814, 12.615, 3.701], [4.145, 2.422, 2.436], [13.722, 11.273, 0.275], [11.104, 1.028, 8.757], [7.402, 1.444, 8.947], [5.038, 3.922, 9.404], [13.139, 2.522, 6.361], [7.202, 4.205, 1.848], [9.539, 7.64, 0.21], [9.595, 0.043, 12.335]]}}, "structure_relaxed_by_dft": {"cubic_cell_side_angstrom": 14.345, "positions_angstrom": {"Ge": [[5.002, 4.66, 2.983], [11.933, 2.53, 13.937], [10.321, 3.213, 6.44], [13.156, 2.97, 3.904], [7.279, 12.588, 11.836], [0.187, 4.452, 6.475], [13.58, 5.721, 13.445], [10.668, 13.63, 10.324], [10.882, 2.266, 2.704], [5.219, 9.548, 2.933], [0.021, 14.195, 1.66], [4.298, 7.485, 4.262], [2.695, 4.11, 9.1], [4.942, 9.902, 13.543], [8.964, 13.614, 4.191], [8.292, 2.501, 3.346], [3.122, 7.676, 8.034], [12.263, 6.388, 5.47], [0.844, 9.486, 5.586], [8.215, 8.815, 13.125], [2.994, 11.347, 7.523], [4.191, 13.945, 8.429], [8.022, 10.087, 4.353], [5.208, 6.307, 10.453], [0.612, 11.177, 2.463], [7.069, 1.074, 6.787], [9.487, 2.572, 9.551], [4.098, 12.828, 11.89], [10.384, 9.975, 10.385], [10.921, 9.754, 6.555], [6.466, 3.489, 11.614], [0.889, 2.87, 12.291], [6.034, 11.482, 0.844], [11.636, 8.008, 13.13], [8.798, 2.284, 11.932], [5.95, 2.323, 0.59], [13.3, 11.321, 8.37], [1.801, 3.3, 1.397], [1.78, 11.24, 13.949]], "Se": [[5.432, 5.491, 5.139], [1.922, 6.296, 9.62], [4.798, 3.726, 13.246], [7.331, 0.282, 2.813], [8.22, 13.389, 6.439], [1.425, 5.143, 12.784], [12.924, 4.262, 0.881], [5.254, 11.881, 8.052], [13.411, 6.221, 7.592], [0.823, 1.747, 3.229], [7.465, 8.429, 2.791], [9.725, 3.462, 13.787], [2.26, 7.314, 5.813], [12.053, 8.645, 4.736], [12.92, 2.445, 11.804], [1.907, 13.353, 8.248], [13.577, 7.818, 0.162], [4.674, 0.39, 10.63], [4.688, 1.08, 6.653], [2.765, 11.016, 5.25], [12.809, 12.694, 10.445], [10.313, 5.256, 4.935], [8.681, 8.401, 10.804], [9.121, 11.876, 9.671], [5.232, 10.797, 11.253], [1.774, 12.607, 12.012], [2.42, 3.729, 6.758], [6.114, 7.812, 13.478], [2.085, 9.641, 8.91], [9.987, 4.572, 8.51], [1.39, 2.36, 10.003], [7.526, 3.102, 5.672], [11.855, 9.007, 8.701], [5.335, 13.523, 13.822], [5.97, 11.106, 4.684], [9.735, 11.494, 3.443], [14.175, 5.345, 4.197], [8.628, 9.299, 6.576], [7.577, 5.462, 11.043], [8.258, 11.155, 13.731], [11.903, 10.185, 12.172], [11.905, 0.591, 0.983], [11.982, 6.089, 11.733], [0.949, 8.969, 3.12], [5.438, 7.522, 8.184], [2.694, 12.195, 1.587], [10.948, 0.545, 4.457], [3.591, 6.345, 2.166], [2.698, 9.09, 13.564], [11.599, 11.995, 6.691], [1.754, 1.49, 13.972], [13.683, 12.713, 3.643], [4.119, 2.464, 2.407], [13.878, 11.184, 0.288], [11.162, 1.044, 8.861], [7.45, 1.358, 9.112], [5.073, 3.939, 9.393], [13.131, 2.554, 6.371], [7.142, 4.269, 1.899], [9.765, 7.783, 0.226], [9.638, 0.039, 12.399]]}}, "run_times": ["melt and quench on a learned NEP in LAMMPS, and an anneal on PET-MAD-S 1.6, 6 runs (100 atoms): 710 to 750 s each on 4 vCPUs (Intel Xeon).", "r²SCAN+rVV10 relaxation in VASP, 6 runs (100 atoms): 349 to 3,459 s each on 16 vCPUs (AMD EPYC, Intel Xeon).", "r²SCAN response to a field in VASP, 4 runs (100 atoms): 1,932 to 2,663 s each on 16 vCPUs (AMD EPYC).", "r²SCAN+rVV10 force constants in VASP, 4 runs (100 atoms): 472 to 861 s each on 16 vCPUs (AMD EPYC, Intel Xeon).", "r²SCAN+rVV10 elastic constants in VASP, 6 runs (100 atoms): 705 to 1,176 s each on 16 vCPUs (AMD EPYC, Intel Xeon).", "HSE06 levels in VASP, 4 runs (100 atoms): 139 to 193 s each on 16 vCPUs (AMD EPYC, Intel Xeon).", "r²SCAN optical spectrum in VASP, 4 runs (100 atoms): 333 to 849 s each on 16 vCPUs (AMD EPYC, Intel Xeon)."]}